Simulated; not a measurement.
{"material": "CuPd(110) on SiC(10−10) (4H structure)", "family": "metal films on ceramics with which they would react", "design": {"metal": "CuPd(110)", "substrate": "4H-SiC(10-10)"}, "interface": "CuPd(110) on SiC(10−10) (4H structure)", "metal_structure": "caesium chloride", "model": "A clean film on a clean face, at 0 K. It is strained to a common cell with at least six of its atoms to a layer, and never to a smaller one or a multiple of that, even where the two lattices match, so it usually meets the face at many different sites. The work of adhesion is the work to part them, or twice the metal's surface energy if that is less. The contact angle follows from it by the Young–Dupré equation.", "method": "r²SCAN+rVV10 with PAW at 450 eV, in the DFT code. The learned potential PET-MAD searched for the face's reconstruction and the film's placing, and DFT relaxed the lowest that it found, with the ceramic's lower half held and the film's outer layers rigid. There is no dipole correction. Each material's crystal and surface energy, and an insulator's band edges, were calculated once beforehand, and aren't among this design's timed runs.", "check_against_measurements": {"summary": "This method failed its check. On 45 pairs that would react, changes in the work of adhesion were 1.3 J/m² from those of liquid drops, mostly read at second hand, where 0.45 was allowed and predicting none gives 0.94. Under half of the large changes had the right sign. The drops' works were divided by 0.78, for temperature. A real drop lies on the products of its reaction, while this film lies on the unreacted crystal. The angle was not scored, and the height and any barrier are unchecked.", "properties": {}}, "warnings": ["The film is perfectly ordered, and none of its elements is let gather at a face. Its contact angle is only formal."], "work_of_adhesion_J_per_m2": 3.17, "work_to_part_J_per_m2": 3.17, "work_to_part_before_sides_relax_J_per_m2": 3.96, "work_to_part_by_PET_MAD_J_per_m2": 2.84, "given_back_as_sides_relax_J_per_m2": {"film": 0.36, "ceramic": 0.44}, "contact_angle_degrees": 51, "metal_surface_energy_J_per_m2": 1.95, "ceramic_surface_energy_mean_of_both_faces_J_per_m2": 3.38, "first_layer_above_highest_ceramic_atom_angstrom": 1.62, "first_layer_to_nearest_ceramic_atom": {"Cu–Si": {"least_angstrom": 2.38, "mean_angstrom": 2.66, "film_atoms": 10, "film_atoms_near_the_least": 9, "near_means_within_angstrom": 0.35}, "Cu–C": {"least_angstrom": 2.02, "mean_angstrom": 2.56, "film_atoms": 10, "film_atoms_near_the_least": 4, "near_means_within_angstrom": 0.35}, "Pd–Si": {"least_angstrom": 2.23, "mean_angstrom": 2.54, "film_atoms": 10, "film_atoms_near_the_least": 7, "near_means_within_angstrom": 0.35}, "Pd–C": {"least_angstrom": 2.12, "mean_angstrom": 2.59, "film_atoms": 10, "film_atoms_near_the_least": 6, "near_means_within_angstrom": 0.35}}, "in_the_top_angstrom_of_a_cell_of_the_bare_face": "3 C and 3 Si", "area_angstrom2": 123.8, "film_principal_strains": [0.0247, -0.0288], "angle_as_laid_between_film_shortest_in_plane_bond_and_face_shortest_repeat_degrees": 37.1, "k_mesh": [3, 2, 1], "electron_barrier_with_HSE06_edges_eV": 1.8, "ceramic_HSE06_gap_on_its_mesh_eV": 3.14, "barrier_range_over_the_middle_atoms_eV": 0.78, "barrier_definition": "The bulk's HSE06 conduction edge, lined up on the electrostatic potential at the slab's middle atoms, less the slab's r²SCAN+rVV10 Fermi level. The range is the span of those atoms' line-ups. That span is between single sites of a thin, relaxed slab, and isn't the mean's error. In 173 test designs the innermost atoms alone moved the mean by at most about 0.25 eV.", "bulk_HSE06_and_r2SCAN_edges_seconds_on_16_CPUs": 20, "crystals": ["SiC is indexed in P63mc, with a = 3.075 Å, c = 10.067 Å, as DFT relaxed it. It started from the Materials Project's entry mp-11714, which PET-MAD relaxed first.", "CuPd is indexed in Pm-3m, with a = 2.966 Å, as DFT relaxed it. It started from the Crystallography Open Database's entry 9008813, which PET-MAD relaxed first."], "structure_relaxed_by_PET_MAD": {"cell_angstrom": [[3.075, 10.067, 0.0], [-12.299, 0.0, 0.0], [0.0, 0.0, 28.676]], "elements": ["Si", "Si", "Si", "Si", "C", "C", "C", "C", "Si", "Si", "Si", "Si", "Si", "Si", "Si", "Si", "C", "C", "C", "C", "C", "C", "C", "C", "Si", "Si", "Si", "Si", "C", "C", "C", "C", "Si", "Si", "Si", "Si", "C", "C", "C", "C", "Si", "Si", "Si", "Si", "Si", "Si", "Si", "Si", "C", "C", "C", "C", "C", "C", "C", "C", "Si", "Si", "Si", "Si", "C", "C", "C", "C", "Si", "Si", "Si", "Si", "C", "C", "C", "C", "Si", "Si", "Si", "Si", "Si", "Si", "Si", "Si", "C", "C", "C", "C", "C", "C", "C", "C", "Si", "Si", "Si", "Si", "C", "C", "C", "C", "Si", "Si", "Si", "Si", "C", "C", "C", "C", "Si", "Si", "Si", "Si", "Si", "Si", "Si", "Si", "C", "C", "C", "C", "C", "C", "C", "C", "Si", "Si", "Si", "Si", "C", "C", "C", "C", "Pd", "Pd", "Pd", "Pd", "Pd", "Pd", "Pd", "Pd", "Pd", "Pd", "Cu", "Cu", "Cu", "Cu", "Cu", "Cu", "Cu", "Cu", "Cu", "Cu", "Pd", "Pd", "Pd", "Pd", "Pd", "Pd", "Pd", "Pd", "Pd", "Pd", "Cu", "Cu", "Cu", "Cu", "Cu", "Cu", "Cu", "Cu", "Cu", "Cu", "Pd", "Pd", "Pd", "Pd", "Pd", "Pd", "Pd", "Pd", "Pd", "Pd", "Cu", "Cu", "Cu", "Cu", "Cu", "Cu", "Cu", "Cu", "Cu", "Cu", "Pd", "Pd", "Pd", "Pd", "Pd", "Pd", "Pd", "Pd", "Pd", "Pd", "Cu", "Cu", "Cu", "Cu", "Cu", "Cu", "Cu", "Cu", "Cu", "Cu"], "positions_angstrom": [[-7.687, 7.661, 5.551], [-4.612, 7.661, 5.551], [-1.537, 7.661, 5.551], [1.537, 7.661, 5.551], [-7.687, 9.376, 5.5], [-4.612, 9.376, 5.5], [-1.537, 9.376, 5.5], [1.537, 9.376, 5.5], [-9.224, 0.084, 6.136], [-6.15, 0.084, 6.136], [-3.075, 0.084, 6.136], [-0.0, 0.084, 6.136], [-9.224, 4.964, 6.415], [-6.149, 4.964, 6.415], [-3.074, 4.964, 6.415], [0.0, 4.964, 6.415], [-9.224, 1.916, 6.32], [-6.149, 1.916, 6.32], [-3.074, 1.916, 6.32], [0.0, 1.916, 6.32], [-9.224, 6.797, 6.117], [-6.149, 6.797, 6.117], [-3.075, 6.797, 6.117], [0.0, 6.797, 6.117], [-7.686, 2.467, 7.105], [-4.612, 2.467, 7.105], [-1.537, 2.467, 7.105], [-10.761, 2.467, 7.105], [-7.687, 4.372, 7.177], [-4.612, 4.372, 7.177], [-1.537, 4.372, 7.177], [-10.761, 4.372, 7.177], [-9.224, 7.592, 8.034], [-6.149, 7.592, 8.034], [-3.075, 7.592, 8.034], [-0.0, 7.592, 8.034], [-9.224, 9.459, 8.021], [-6.149, 9.459, 8.021], [-3.075, 9.459, 8.021], [0.0, 9.459, 8.021], [-7.687, 0.012, 8.9], [-4.612, 0.012, 8.9], [-1.537, 0.012, 8.9], [-10.762, 0.012, 8.9], [-7.687, 5.043, 8.969], [-4.612, 5.043, 8.969], [-1.537, 5.043, 8.969], [1.537, 5.043, 8.969], [-7.687, 1.894, 8.959], [-4.612, 1.894, 8.959], [-1.537, 1.894, 8.959], [-10.762, 1.894, 8.959], [-7.687, 6.922, 8.884], [-4.612, 6.922, 8.884], [-1.537, 6.922, 8.884], [1.537, 6.922, 8.884], [-9.224, 2.517, 9.816], [-6.149, 2.517, 9.816], [-3.075, 2.517, 9.816], [0.0, 2.517, 9.816], [-9.224, 4.41, 9.816], [-6.149, 4.41, 9.816], [-3.075, 4.41, 9.816], [-0.0, 4.41, 9.816], [-7.684, 7.571, 10.725], [-4.607, 7.574, 10.721], [-1.53, 7.574, 10.719], [1.538, 7.573, 10.721], [-7.688, 9.452, 10.704], [-4.61, 9.454, 10.7], [-1.539, 9.455, 10.709], [1.53, 9.454, 10.708], [-9.22, 0.001, 11.594], [-6.153, 0.006, 11.603], [-3.082, 0.003, 11.608], [-0.005, 0.004, 11.593], [-9.231, 5.05, 11.61], [-6.148, 5.051, 11.614], [-3.072, 5.054, 11.604], [0.003, 5.05, 11.612], [-9.217, 1.892, 11.59], [-6.149, 1.899, 11.598], [-3.082, 1.891, 11.59], [-0.001, 1.89, 11.582], [-9.226, 6.933, 11.596], [-6.142, 6.932, 11.604], [-3.064, 6.936, 11.59], [0.005, 6.935, 11.605], [-7.685, 2.541, 12.453], [-4.61, 2.542, 12.457], [-1.542, 2.535, 12.425], [-10.761, 2.518, 12.436], [-7.697, 4.436, 12.477], [-4.603, 4.425, 12.471], [-1.539, 4.418, 12.462], [-10.764, 4.41, 12.482], [-6.131, 7.553, 13.449], [-3.047, 7.553, 13.426], [0.005, 7.54, 13.456], [-9.23, 7.552, 13.435], [-6.143, 9.432, 13.375], [-3.087, 9.44, 13.396], [-0.021, 9.436, 13.427], [-9.243, 9.437, 13.387], [-4.627, 10.021, 14.327], [-1.582, 10.064, 14.329], [1.533, 10.069, 14.29], [-7.683, 9.971, 14.299], [-7.698, 5.108, 14.289], [-4.586, 5.076, 14.281], [-1.532, 5.074, 14.263], [1.538, 5.069, 14.296], [-7.688, 1.845, 14.233], [-4.615, 1.878, 14.24], [-1.539, 1.87, 14.176], [-10.759, 1.815, 14.203], [-7.688, 6.976, 14.292], [-4.575, 6.927, 14.262], [-1.524, 6.91, 14.282], [1.547, 6.916, 14.28], [-9.232, 2.537, 14.962], [-6.162, 2.59, 15.004], [-3.058, 2.532, 15.049], [0.002, 2.537, 14.957], [-9.225, 4.393, 15.095], [-6.154, 4.408, 14.974], [-3.048, 4.364, 15.086], [-0.009, 4.369, 15.064], [1.626, 7.314, 16.426], [-9.483, 3.276, 17.082], [-1.283, 7.041, 16.495], [0.055, 2.242, 17.182], [-7.866, 8.287, 16.145], [-4.017, 5.045, 16.943], [-2.536, 1.367, 16.997], [-6.621, 4.114, 17.03], [-5.433, -0.311, 16.621], [-5.15, 9.308, 16.576], [0.042, 9.183, 16.103], [0.67, 4.958, 16.874], [-3.743, 7.389, 16.046], [-1.672, 4.242, 16.745], [2.453, 9.782, 16.662], [-6.013, 6.685, 16.76], [-4.834, 2.258, 16.975], [-8.67, 5.739, 16.716], [-7.351, 1.583, 16.88], [-10.274, 0.696, 16.72], [0.968, 9.19, 18.85], [2.209, 5.305, 18.934], [-1.776, 8.264, 18.948], [-0.539, 4.212, 19.033], [0.691, 0.131, 18.916], [-4.498, 7.27, 18.838], [-3.27, 3.228, 18.906], [-7.33, 6.24, 18.923], [-6.12, 2.204, 19.076], [-8.878, 1.151, 18.918], [0.177, 6.731, 18.747], [1.498, 2.724, 19.126], [-2.452, 5.793, 18.829], [-1.326, 1.623, 19.149], [3.017, 7.756, 18.65], [-5.293, 4.769, 19.074], [-4.126, 0.671, 18.911], [-8.084, 3.751, 19.083], [-3.777, 9.767, 18.874], [-6.565, 8.694, 18.75], [1.608, 7.239, 21.079], [-9.461, 3.212, 21.079], [-1.159, 6.232, 21.079], [0.07, 2.206, 21.079], [-7.924, 8.246, 21.079], [-3.927, 5.226, 21.079], [-2.697, 1.199, 21.079], [-6.694, 4.219, 21.079], [-5.464, 0.192, 21.079], [-5.156, 9.252, 21.079], [-0.391, 8.749, 21.079], [0.839, 4.722, 21.079], [-3.158, 7.742, 21.079], [-1.928, 3.716, 21.079], [2.377, 9.756, 21.079], [-5.925, 6.736, 21.079], [-4.695, 2.709, 21.079], [-8.692, 5.729, 21.079], [-7.462, 1.702, 21.079], [-10.23, 0.696, 21.079], [0.993, 9.252, 23.176], [2.223, 5.226, 23.176], [-1.774, 8.246, 23.176], [-0.544, 4.219, 23.176], [0.686, 0.192, 23.176], [-4.542, 7.239, 23.176], [-3.312, 3.212, 23.176], [-7.309, 6.232, 23.176], [-6.079, 2.206, 23.176], [-8.846, 1.199, 23.176], [0.224, 6.736, 23.176], [1.454, 2.709, 23.176], [-2.543, 5.729, 23.176], [-1.313, 1.702, 23.176], [2.992, 7.742, 23.176], [-5.31, 4.722, 23.176], [-4.08, 0.696, 23.176], [-8.077, 3.716, 23.176], [-3.773, 9.756, 23.176], [-6.54, 8.749, 23.176]]}, "structure_relaxed_by_DFT": {"cell_angstrom": [[3.075, 10.067, 0.0], [-12.299, 0.0, 0.0], [0.0, 0.0, 28.676]], "elements": ["Si", "Si", "Si", "Si", "C", "C", "C", "C", "Si", "Si", "Si", "Si", "Si", "Si", "Si", "Si", "C", "C", "C", "C", "C", "C", "C", "C", "Si", "Si", "Si", "Si", "C", "C", "C", "C", "Si", "Si", "Si", "Si", "C", "C", "C", "C", "Si", "Si", "Si", "Si", "Si", "Si", "Si", "Si", "C", "C", "C", "C", "C", "C", "C", "C", "Si", "Si", "Si", "Si", "C", "C", "C", "C", "Si", "Si", "Si", "Si", "C", "C", "C", "C", "Si", "Si", "Si", "Si", "Si", "Si", "Si", "Si", "C", "C", "C", "C", "C", "C", "C", "C", "Si", "Si", "Si", "Si", "C", "C", "C", "C", "Si", "Si", "Si", "Si", "C", "C", "C", "C", "Si", "Si", "Si", "Si", "Si", "Si", "Si", "Si", "C", "C", "C", "C", "C", "C", "C", "C", "Si", "Si", "Si", "Si", "C", "C", "C", "C", "Pd", "Pd", "Pd", "Pd", "Pd", "Pd", "Pd", "Pd", "Pd", "Pd", "Cu", "Cu", "Cu", "Cu", "Cu", "Cu", "Cu", "Cu", "Cu", "Cu", "Pd", "Pd", "Pd", "Pd", "Pd", "Pd", "Pd", "Pd", "Pd", "Pd", "Cu", "Cu", "Cu", "Cu", "Cu", "Cu", "Cu", "Cu", "Cu", "Cu", "Pd", "Pd", "Pd", "Pd", "Pd", "Pd", "Pd", "Pd", "Pd", "Pd", "Cu", "Cu", "Cu", "Cu", "Cu", "Cu", "Cu", "Cu", "Cu", "Cu", "Pd", "Pd", "Pd", "Pd", "Pd", "Pd", "Pd", "Pd", "Pd", "Pd", "Cu", "Cu", "Cu", "Cu", "Cu", "Cu", "Cu", "Cu", "Cu", "Cu"], "positions_angstrom": [[-7.687, 7.661, 5.551], [-4.612, 7.661, 5.551], [-1.537, 7.661, 5.551], [1.537, 7.661, 5.551], [-7.687, 9.376, 5.5], [-4.612, 9.376, 5.5], [-1.537, 9.376, 5.5], [1.537, 9.376, 5.5], [-9.224, 0.084, 6.136], [-6.15, 0.084, 6.136], [-3.075, 0.084, 6.136], [-0.0, 0.084, 6.136], [-9.224, 4.964, 6.415], [-6.149, 4.964, 6.415], [-3.074, 4.964, 6.415], [0.0, 4.964, 6.415], [-9.224, 1.916, 6.32], [-6.149, 1.916, 6.32], [-3.074, 1.916, 6.32], [0.0, 1.916, 6.32], [-9.224, 6.797, 6.117], [-6.149, 6.797, 6.117], [-3.075, 6.797, 6.117], [0.0, 6.797, 6.117], [-7.686, 2.467, 7.105], [-4.612, 2.467, 7.105], [-1.537, 2.467, 7.105], [-10.761, 2.467, 7.105], [-7.687, 4.372, 7.177], [-4.612, 4.372, 7.177], [-1.537, 4.372, 7.177], [-10.761, 4.372, 7.177], [-9.224, 7.592, 8.034], [-6.149, 7.592, 8.034], [-3.075, 7.592, 8.034], [0.0, 7.592, 8.034], [-9.224, 9.459, 8.021], [-6.149, 9.459, 8.021], [-3.075, 9.459, 8.021], [0.0, 9.459, 8.021], [-7.687, 0.012, 8.9], [-4.612, 0.012, 8.9], [-1.537, 0.012, 8.9], [-10.762, 0.012, 8.9], [-7.687, 5.043, 8.969], [-4.612, 5.043, 8.969], [-1.537, 5.043, 8.969], [1.537, 5.043, 8.969], [-7.687, 1.894, 8.959], [-4.612, 1.894, 8.959], [-1.537, 1.894, 8.959], [-10.762, 1.894, 8.959], [-7.687, 6.922, 8.884], [-4.612, 6.922, 8.884], [-1.537, 6.922, 8.884], [1.537, 6.922, 8.884], [-9.224, 2.517, 9.816], [-6.149, 2.517, 9.816], [-3.075, 2.517, 9.816], [0.0, 2.517, 9.816], [-9.224, 4.41, 9.816], [-6.149, 4.41, 9.816], [-3.075, 4.41, 9.816], [0.0, 4.41, 9.816], [-7.686, 7.568, 10.717], [-4.608, 7.57, 10.712], [-1.529, 7.569, 10.712], [1.537, 7.568, 10.714], [-7.688, 9.448, 10.706], [-4.609, 9.449, 10.699], [-1.538, 9.449, 10.71], [1.53, 9.448, 10.708], [-9.218, -0.002, 11.59], [-6.153, 0.004, 11.597], [-3.081, -0.001, 11.604], [-0.006, 0.0, 11.592], [-9.23, 5.049, 11.601], [-6.148, 5.051, 11.602], [-3.071, 5.049, 11.595], [0.004, 5.045, 11.605], [-9.216, 1.887, 11.586], [-6.149, 1.893, 11.594], [-3.082, 1.884, 11.59], [-0.0, 1.886, 11.582], [-9.228, 6.93, 11.592], [-6.142, 6.929, 11.595], [-3.063, 6.929, 11.582], [0.005, 6.929, 11.599], [-7.684, 2.534, 12.446], [-4.612, 2.536, 12.446], [-1.542, 2.528, 12.421], [-10.757, 2.51, 12.432], [-7.693, 4.431, 12.462], [-4.604, 4.418, 12.455], [-1.539, 4.41, 12.456], [-10.762, 4.402, 12.474], [-6.133, 7.556, 13.431], [-3.048, 7.553, 13.41], [0.006, 7.539, 13.446], [-9.229, 7.554, 13.428], [-6.14, 9.427, 13.367], [-3.085, 9.433, 13.386], [-0.019, 9.43, 13.421], [-9.243, 9.434, 13.381], [-4.624, 10.017, 14.318], [-1.577, 10.053, 14.32], [1.532, 10.058, 14.287], [-7.681, 9.958, 14.296], [-7.697, 5.102, 14.267], [-4.589, 5.062, 14.256], [-1.533, 5.06, 14.254], [1.546, 5.062, 14.284], [-7.686, 1.833, 14.215], [-4.616, 1.868, 14.223], [-1.541, 1.859, 14.176], [-10.753, 1.804, 14.198], [-7.684, 6.974, 14.276], [-4.578, 6.912, 14.238], [-1.526, 6.899, 14.269], [1.547, 6.909, 14.277], [-9.223, 2.533, 14.955], [-6.164, 2.576, 14.997], [-3.069, 2.525, 15.038], [0.006, 2.527, 14.94], [-9.218, 4.377, 15.059], [-6.156, 4.387, 14.938], [-3.055, 4.353, 15.055], [-0.004, 4.353, 15.031], [1.639, 7.308, 16.415], [-9.495, 3.266, 17.063], [-1.31, 7.008, 16.451], [0.07, 2.266, 17.155], [-7.876, 8.256, 16.14], [-4.008, 5.064, 16.897], [-2.531, 1.377, 16.966], [-6.628, 4.11, 16.982], [-5.449, -0.368, 16.572], [-5.178, 9.311, 16.567], [0.037, 9.15, 16.167], [0.659, 4.95, 16.841], [-3.77, 7.404, 16.029], [-1.696, 4.169, 16.778], [2.456, 9.794, 16.624], [-6.032, 6.676, 16.729], [-4.849, 2.224, 16.944], [-8.663, 5.72, 16.702], [-7.348, 1.573, 16.868], [-10.306, 0.68, 16.704], [0.983, 9.198, 18.79], [2.209, 5.312, 18.885], [-1.77, 8.26, 18.895], [-0.519, 4.223, 19.004], [0.684, 0.131, 18.858], [-4.499, 7.251, 18.773], [-3.282, 3.227, 18.857], [-7.328, 6.228, 18.879], [-6.112, 2.202, 19.034], [-8.876, 1.13, 18.863], [0.177, 6.73, 18.717], [1.505, 2.705, 19.082], [-2.444, 5.782, 18.796], [-1.316, 1.635, 19.093], [3.027, 7.751, 18.654], [-5.299, 4.76, 19.013], [-4.131, 0.66, 18.854], [-8.081, 3.74, 19.026], [-3.768, 9.761, 18.829], [-6.57, 8.683, 18.736], [1.608, 7.252, 21.015], [-9.461, 3.225, 21.015], [-1.16, 6.245, 21.015], [0.07, 2.218, 21.015], [-7.924, 8.258, 21.015], [-3.927, 5.238, 21.015], [-2.697, 1.212, 21.015], [-6.694, 4.232, 21.015], [-5.464, 0.205, 21.015], [-5.157, 9.265, 21.015], [-0.391, 8.762, 21.015], [0.839, 4.735, 21.015], [-3.158, 7.755, 21.015], [-1.928, 3.728, 21.015], [2.377, 9.768, 21.015], [-5.925, 6.748, 21.015], [-4.695, 2.722, 21.015], [-8.692, 5.742, 21.015], [-7.463, 1.715, 21.015], [-10.23, 0.708, 21.015], [0.993, 9.265, 23.112], [2.223, 5.238, 23.112], [-1.774, 8.258, 23.112], [-0.544, 4.232, 23.112], [0.685, 0.205, 23.112], [-4.542, 7.252, 23.112], [-3.312, 3.225, 23.112], [-7.309, 6.245, 23.112], [-6.079, 2.218, 23.112], [-8.846, 1.212, 23.112], [0.224, 6.748, 23.112], [1.454, 2.722, 23.112], [-2.543, 5.742, 23.112], [-1.313, 1.715, 23.112], [2.992, 7.755, 23.112], [-5.31, 4.735, 23.112], [-4.08, 0.708, 23.112], [-8.078, 3.728, 23.112], [-3.773, 9.768, 23.112], [-6.54, 8.762, 23.112]]}, "notes_on_the_results": {"warnings": ["By PET-MAD's energies of known phases, these two would react, by 0.16 eV an atom. This is their contact before any new phase has grown."]}, "run_times": ["search of a film's placings with PET-MAD (208 atoms): 143 s on 16 vCPUs (Intel Xeon).", "r²SCAN+rVV10 relaxation of a slab, 5 runs (80 to 208 atoms): 150 to 1,174 s each on 16 vCPUs (AMD EPYC, Intel Xeon).", "r²SCAN+rVV10 levels of a slab (208 atoms): 162 s on 16 vCPUs (Intel Xeon)."]}